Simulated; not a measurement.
{"formula": "Mg4MnO5", "space_group": "C2/m", "property": "Raman spectrum", "method": {"name": "harmonic modes at Γ, from force constants by displacements in r²SCAN+U, and Raman tensors by perturbation theory in PBEsol, with Placzek's formula for a powder's areas at 532 nm and 300 K, off resonance", "program": "The DFT code, with our own scripts for the modes, their symmetries and their areas", "known_error": "In our tests on 11 magnets with a gap, ten of them with a U, half of 62 measured Raman lines were met within 1.2%, and nine in ten within 3.8%."}, "notes": ["Strongest means of largest area. Widths aren't calculated, and a narrow line may stand taller.", "At third order the DFT code takes a magnet only in a GGA without a U, whose gap is usually far too narrow, and the response may then be several times too large. So the lines' areas, the permittivity and any longitudinal frequency are unsettled, and nothing that rests on them counts as a value.", "Only a few kinds of bond are examined in naming a mode's motion, so it may also stretch others.", "The magnetic order has less symmetry than the atoms, and the modes are averaged over its domains, so any splitting that it causes is left out.", "Scattering by magnons is left out.", "The remaining notes are on the crystal's structure and ground state.", "In our tests on oxides of divalent Mn or Ni, the gap in r²SCAN with a U was mostly too narrow, by up to 1.8 eV.", "r²SCAN+U can choose the wrong magnetic order, or give one to a crystal that really has none."], "caution": "Some of these results are doubtful; see the notes after them.", "structure": {"cell": {"a": 10.002, "b": 3.003, "c": 7.392, "beta": 119.58}, "sites": [["Mg", "4i", 0.2003, 0, 0.7976], ["Mg", "4i", 0.401, 0, 0.5989], ["Mn", "2a", 0, 0, 0], ["O", "2c", 0, 0, 0.5], ["O", "4i", 0.2032, 0, 0.3067], ["O", "4i", 0.395, 0, 0.1066]], "relaxed_in": "r²SCAN+U (U = 1.7 eV on Mn)", "starting_structure": "a calculated one from the Alexandria database"}, "values": {"lines_allowed_by_symmetry": 12, "strongest_line_cm-1": null, "strongest_line_percent_of_area": null, "strongest_line_efficiency_1e-9_per_cm_per_sr": null, "total_efficiency_1e-9_per_cm_per_sr": null, "lines": [{"frequency_cm-1": 248, "symmetry": "Bg", "area_percent_of_strongest": null, "kinetic_energy_and_motion": "Mg 78%, O 22%"}, {"frequency_cm-1": 270, "symmetry": "Bg", "area_percent_of_strongest": null, "kinetic_energy_and_motion": "Mg 97%"}, {"frequency_cm-1": 270, "symmetry": "Ag", "area_percent_of_strongest": null, "kinetic_energy_and_motion": "Mg 87%"}, {"frequency_cm-1": 317, "symmetry": "Ag", "area_percent_of_strongest": null, "kinetic_energy_and_motion": "Mg 98%"}, {"frequency_cm-1": 358, "symmetry": "Bg", "area_percent_of_strongest": null, "kinetic_energy_and_motion": "O 95%; stretches Mg–O"}, {"frequency_cm-1": 382, "symmetry": "Ag", "area_percent_of_strongest": null, "kinetic_energy_and_motion": "Mg 57%, O 43%; stretches Mg–O"}, {"frequency_cm-1": 402, "symmetry": "Bg", "area_percent_of_strongest": null, "kinetic_energy_and_motion": "O 80%, Mg 20%; stretches Mg–O"}, {"frequency_cm-1": 402, "symmetry": "Ag", "area_percent_of_strongest": null, "kinetic_energy_and_motion": "O 86%; stretches Mg–O"}, {"frequency_cm-1": 421, "symmetry": "Ag", "area_percent_of_strongest": null, "kinetic_energy_and_motion": "O 61%, Mg 39%; stretches Mg–O"}, {"frequency_cm-1": 478, "symmetry": "Ag", "area_percent_of_strongest": null, "kinetic_energy_and_motion": "Mg 75%, O 25%"}, {"frequency_cm-1": 542, "symmetry": "Ag", "area_percent_of_strongest": null, "kinetic_energy_and_motion": "O 91%"}, {"frequency_cm-1": 598, "symmetry": "Ag", "area_percent_of_strongest": null, "kinetic_energy_and_motion": "O 78%, Mg 22%"}], "optical_modes_by_where_symmetry_allows_them": {"Raman": "8Ag + 4Bg", "infrared": "5Au + 10Bu"}, "mean_electronic_permittivity_in_PBEsol": null}, "ground_state": {"method": "r²SCAN+U", "program": "dft", "energy_above_hull_meV_per_atom": 16, "magnetic_order": "antiferromagnetic"}, "notes_on_the_results": {"notes": ["By the unsettled areas, the line of largest area, at 421 cm⁻¹ and of symmetry Ag, has an efficiency of 13.6 × 10⁻⁹ per cm and steradian, and 21% of the area of all the lines. Together, they have 63.4 × 10⁻⁹ per cm and steradian.", "In the vibration at 421 cm⁻¹, with the largest move of an atom taken as 0.1 Å, the first-order changes of length include −0.15 to +0.15 Å for Mg–O (2.08 to 2.15 Å long, and changing most at 2.09) and −0.08 to +0.04 Å for Mn–O (2.17 to 2.19 Å long).", "For the three strongest lines by the unsettled areas, the sites with at least 15% of the kinetic energy are: O2 (31%), O3 (30%), Mg2 (23%) and Mg1 (16%) in the Ag line at 421 cm⁻¹; O3 (39%), Mg1 (33%) and Mg2 (24%) in the Ag line at 382 cm⁻¹; O2 (59%), O3 (19%) and Mg1 (16%) in the Ag line at 598 cm⁻¹. An element's sites are numbered in the structure's order.", "With a least direct gap of only 1.79 eV in PBEsol, the Raman strengths are rough, and in our test a gap of 1.2 eV gave ZnO the wrong strongest line. They grow fast as a gap narrows, so any error in the gap shows in them, and a laser of 2.33 eV that is near the real gap, or above it, gives other strengths, by resonance.", "A separate calculation of its harmonic spectrum, by frozen waves, found no imaginary mode at its own wavevectors."]}, "run_times": {"this_property": ["r²SCAN+U finite-difference Γ-point phonons with their ground state (20 atoms, 60 k-points, spin-polarised): 3.8 min on 16 vCPUs (AMD EPYC).", "PBEsol single point (20 atoms, 60 k-points, spin-polarised): 23 s on 4 vCPUs (Intel Xeon).", "PBEsol single point (20 atoms, 210 k-points, spin-polarised): 21 s on 16 vCPUs (Intel Xeon).", "PBEsol DFPT Raman tensors and χ⁽²⁾ with their ground state (20 atoms, 80 k-points, 6×6×6 k-mesh for the field's response in a reduced basis, spin-polarised): 1.7 h on 16 vCPUs (Intel Xeon).", "PBEsol single point with band energies, 2 runs (20 atoms, 210 k-points, spin-polarised): 9 s (bands at 14 k-points) and 36 s (bands at 149 k-points) on 16 vCPUs.", "Together these used 28 vCPU-hours."]}}